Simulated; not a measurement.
{"formula": "NiSi", "space_group": "Pnma", "property": "surface energy and work function", "of": {"face": "(1 0 0)", "termination": "Si, with 2 Ni at 0.91 Å beneath it as cut"}, "method": {"name": "r²SCAN on a slab", "program": "dft", "known_error": "In our r²SCAN tests, work functions were 0.2 eV too low on average and up to 0.7 (37 faces of 16 crystals), and five elements' mean surface energies within 21% of measurement; compounds' are untested."}, "notes": ["The slab has no spin, so any moment that Ni would take up at the face is left out.", "The surface stress is rough: in our test on one face of a metal, it went from 0.8 to 1.9 N/m with the mesh and the thickness.", "The cut breaks 32.2 Ni–Si (2.26 to 2.39 Å) and 10.7 Ni–Ni (2.64 Å) bonds per nm², for the two new faces together.", "The slab is bare and stoichiometric. A learned potential (PET-OMat) chose its cut and starting positions, from which r²SCAN relaxed it. A reconstruction may have been missed, and no other thickness was tried."], "caution": "The crystal's structure or ground state is in some doubt; see the notes after the results.", "structure": {"cell": {"a": 5.105, "b": 3.353, "c": 5.559}, "sites": [["Ni", "4c", 0.0079, 0.25, 0.1888], ["Si", "4c", 0.1787, 0.25, 0.584]], "relaxed_in": "r²SCAN", "starting_structure": "a measured one from the Crystallography Open Database", "slab": {"atoms": 24, "thickness_A": 15.3, "surface_cell": {"a": 3.35, "b": 5.56, "gamma": 90.0}}}, "values": {"surface_energy_J_per_m2": 2.35, "work_function_eV": 4.92, "tensile_surface_stress_averaged_over_directions_N_per_m": 2.3, "outer_atoms_move_out_from_slab_middle_A": {"Si": -0.11}}, "measured": ["Measured on NiSi (Pnma): work function 4.82 eV."], "ground_state": {"method": "r²SCAN", "program": "dft", "energy_above_hull_meV_per_atom": 0, "magnetic_order": "none"}, "notes_on_the_results": {"notes": ["The remaining notes are on the crystal's structure and ground state.", "Learned potentials relaxed some other structures of this formula and put them higher, and DFT didn't calculate them, so one may still be lower."]}, "run_times": {"this_property": ["The learned potential PET-OMat, screening and relaxations of candidate slabs, 3 runs (at most 112 atoms): from 37 s (1 face) to 3.2 min (13 faces) on 16 vCPUs (Intel Xeon), summing to 4.5 min.", "r²SCAN relaxation in a fixed cell, 3 runs (cell with vacuum): from 74 s (24 atoms, 77 k-points, 4 steps) to 9.0 min (48 atoms, 48 k-points, 5 steps) on 16 vCPUs, summing to 12 min.", "r²SCAN single point, 6 runs: from 15 s (16 atoms, 1,188 k-points) to 3.2 min (48 atoms, 99 k-points, cell with vacuum) on 16 vCPUs, summing to 6.8 min.", "Together these used 6.1 vCPU-hours.", "These runs were for 3 cuts of its faces together."]}}